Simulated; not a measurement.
{"formula": "Cs2SO4", "space_group": "Pnma", "property": "a first look at the phonon spectrum and its stability", "method": {"name": "harmonic phonons in a learned potential, starting from the crystal as relaxed in r²SCAN", "program": "the learned potential PET-OMat", "settings": {"potential": "PET-OMat"}, "run_in": "PET-OMat", "by_quantity": ["standard entropy: PET-OMat, harmonic, on a structure that the potential relaxed and DFT didn't, at 298 K", "heat capacity: PET-OMat, harmonic, at constant volume, on a structure that the potential relaxed and DFT didn't, at 298 K", "highest phonon at Γ without LO–TO splitting: PET-OMat, harmonic, on a structure that the potential relaxed and DFT didn't"], "in_general": "The potential, and not DFT, relaxes the crystal. Force constants come from moving each atom in a supercell. A potential has no electric fields or spins, so the LO–TO splitting is missing. In PET-MAD, 14 of 217 non-magnetic crystals known at room temperature have imaginary modes, and nine in ten of the stable ones' entropies lie within 8% of measured ones (CRC Handbook; Robie and Hemingway, 1995). The potential gives the forces, and no DFT is run. Our own scripts relax the crystal, and find the force constants and frequencies at the calculated wavevectors. phonopy interpolates, and the scripts sum over its modes."}, "notes": ["Dispersion: every mode's frequency in cm⁻¹ along three lines from Γ, in the reciprocal axes of the conventional cell, up to the wave that doubles the primitive cell. A point with * is interpolated."], "values": {"has_no_imaginary_phonon_by_a_learned_potential": true, "lowest_optical_phonon_at_Γ_(negative_if_imaginary)_by_a_learned_potential_in_cm⁻¹": 32, "highest_phonon_at_Γ_without_the_LO_shift_by_a_learned_potential_in_cm⁻¹": 1067, "lowest_phonon_among_the_waves_that_double_the_cell_(negative_if_imaginary)_by_a_learned_potential_in_cm⁻¹": 21, "most_imaginary_phonon_(negative_or_0_if_there_is_none)_by_a_learned_potential_in_cm⁻¹": 0, "top_of_the_phonon_spectrum_by_a_learned_potential_in_cm⁻¹": 1078, "mean_phonon_frequency_by_a_learned_potential_in_cm⁻¹": 354, "ratio_of_the_lowest_phonon_gap's_upper_edge_to_its_lower_(1_if_there_is_no_gap)_by_a_learned_potential": 3.06, "zero-point_energy_by_a_learned_potential_in_meV_per_atom": 65.8, "vibrational_entropy_at_298_K_by_a_learned_potential_in_J/(K·mol_of_atoms)": 32.9, "harmonic_heat_capacity_at_298_K_by_a_learned_potential_in_J/(K·mol_of_atoms)": 18.6}, "structure": {"cell": {"a": 8.279, "b": 6.259, "c": 10.961}, "sites": [["Cs", "4c", 0.0122, 0.25, 0.1983], ["Cs", "4c", 0.3263, 0.25, 0.9086], ["S", "4c", 0.2588, 0.25, 0.5828], ["O", "4c", 0.2027, 0.25, 0.4537], ["O", "4c", 0.4376, 0.25, 0.5881], ["O", "8d", 0.1949, 0.0561, 0.6449]], "relaxed_in": "r²SCAN", "starting_structure": "a measured one from the Crystallography Open Database"}, "notes_on_the_results": {"notes": ["Harmonic phonons in the learned potential PET-OMat, which learned PBE, from moving each atom in a supercell at least 12 Å across. The potential itself relaxed the crystal, to 21.35 Å³ per atom, and every value here is for that structure, which DFT didn't relax. The potential has no electric fields, so a polar insulator's LO–TO splitting is missing, and the top of its spectrum may be too low.", "Stability: no mode is imaginary at the wavevectors that were calculated, and the interpolation finds none between them, though it can miss a weak instability to a uniform strain.", "At Γ the optical modes are at 32, 34, 38, 39, 40, 41, 44, 46, 47, 49, 52, 53, 53, 54, 56, 57, 60, 60, 61, 68, 69, 70, 72, 81, 82, 82, 85, 87, 87, 87, 87, 87, 88, 89, 93, 94, 100, 101, 102, 104, 104, 105, 106, 112, 126, 414, 416, 416, 418, 418, 419, 420, 420, 573, 573, 575, 576, 576, 576, 576, 577, 580, 581, 581, 586, 901, 901, 902, 902, 1009, 1016, 1016, 1016, 1016, 1018, 1019, 1036, 1048, 1052, 1061 and 1067 cm⁻¹. The whole spectrum's top is 1078 cm⁻¹.", "On the zone's boundary, where a wave doubles the cell, the lowest mode at each point is 21 cm⁻¹ at q = (0, 0, 1/2), 24 cm⁻¹ at q = (1/2, 0, 1/2), 27 cm⁻¹ at q = (1/2, 0, 0), 30 cm⁻¹ at q = (1/2, 1/2, 0), 33 cm⁻¹ at q = (1/2, 1/2, 1/2), 33 cm⁻¹ at q = (0, 1/2, 1/2) and 34 cm⁻¹ at q = (0, 1/2, 0). The softest has 77% of its kinetic energy on Cs and 16% on O, and moves the atoms mostly along a. Here q is in the reciprocal axes of the conventional cell.", "Branches, with each element's share of their kinetic energy: 48 from 0 to 135 cm⁻¹ (50% Cs, 42% O); 8 from 414 to 424 cm⁻¹ (100% O); 12 from 570 to 587 cm⁻¹ (80% O, 20% S); 4 from 899 to 902 cm⁻¹ (100% O); 12 from 1007 to 1078 cm⁻¹ (54% O, 46% S). The widest gap between them spans 312 cm⁻¹. The lowest gap runs from 135 to 414 cm⁻¹, and the frequency of its upper edge is 3.06 times that of its lower edge.", "The mean frequency is 354 cm⁻¹. By element it is 54 for Cs, 628 for S and 435 for O. At 298 K the root-mean-square displacement along one axis, averaged over all directions, is 0.197 Å for Cs, 0.174 Å for S and 0.219 Å for O.", "The zero-point energy is 65.8 meV per atom, and the vibrational free energy, with it, is 6 meV per atom at 298 K, −121 at 600 K and −344 at 1000 K. At 298 K the entropy is 32.9 and the heat capacity at constant volume 18.6 J/(K·mol of atoms), which is 75% of 3R. These leave out anharmonicity, thermal expansion and any part of the electrons or spins.", "Along (ζ, 0, 0), ζ = 0: 0 (×3), 32, 34, 38, 39, 40, 41, 44, 46, 47, 49, 52, 53, 53, 54, 56, 57, 60, 60, 61, 68, 69, 70, 72, 81, 82, 82, 85, 87 (×3), 87, 87, 88, 89, 93, 94, 100, 101, 102, 104, 104, 105, 106, 112, 126, 414, 416, 416, 418, 418, 419, 420, 420, 573, 573, 575, 576, 576, 576 (×2), 577, 580, 581, 581, 586, 901, 901, 902, 902, 1009, 1016, 1016, 1016, 1016, 1018, 1019, 1036, 1048, 1052, 1060, 1067; ζ = 1/4*: 13, 15, 18, 30, 32, 36, 37, 40, 41, 42, 44, 46, 49, 49, 52, 54, 55, 56, 57, 58, 58, 64, 67, 69, 70, 75, 77, 81, 81, 82 (×2), 85, 87, 88, 89, 90, 93, 97, 99, 100, 101, 101, 104, 105, 112, 112, 126, 131, 414, 416, 417, 418, 419, 419, 420, 420, 572, 573, 574, 576, 576, 576, 577, 577, 578, 582, 585, 587, 900, 900, 902, 902, 1010, 1015, 1016, 1016, 1017, 1018, 1021, 1044, 1052, 1053, 1062, 1075; ζ = 1/2: 27 (×2), 28 (×2), 32 (×2), 41 (×2), 43 (×2), 48 (×2), 48 (×2), 49 (×2), 56 (×2), 57 (×2), 60 (×2), 70 (×2), 76 (×2), 81 (×2), 81 (×2), 84 (×2), 87 (×2), 91 (×2), 94 (×2), 100 (×2), 102 (×2), 105 (×2), 116 (×2), 131 (×2), 415 (×2), 418 (×2), 419 (×2), 419 (×2), 573 (×2), 575 (×2), 576 (×2), 577 (×2), 582 (×2), 585 (×2), 900 (×2), 901 (×2), 1012 (×2), 1016 (×2), 1017 (×2), 1031 (×2), 1060 (×2), 1075 (×2).", "Along (0, ζ, 0), ζ = 0: as above; ζ = 1/4*: 19, 20, 33, 34, 36, 39, 40, 41, 41, 44, 47, 48, 49, 50, 51, 52, 54, 56, 59, 60, 60, 69, 70, 71, 74, 77, 77, 84, 84, 84, 84, 85, 87, 89, 93, 94, 95, 95, 96, 100, 102, 103, 106, 107, 109, 110, 115, 119, 414, 415 (×2), 417, 420, 421, 422, 422, 571, 571, 573, 573, 577, 579, 579, 580, 581, 582, 584, 585, 901, 901, 901, 902, 1008, 1013, 1016, 1020, 1021, 1023, 1037, 1040, 1048, 1049, 1058, 1061; ζ = 1/2: 34 (×2), 34 (×2), 40 (×2), 41 (×2), 44 (×2), 46 (×2), 48 (×2), 50 (×2), 56 (×2), 60 (×2), 65 (×2), 68 (×2), 76 (×2), 84 (×2), 84 (×2), 85 (×2), 88 (×2), 93 (×2), 98 (×2), 99 (×2), 105 (×2), 106 (×2), 110 (×2), 125 (×2), 415 (×2), 415 (×2), 423 (×2), 424 (×2), 574 (×2), 575 (×2), 579 (×2), 579 (×2), 582 (×2), 583 (×2), 901 (×2), 902 (×2), 1012 (×2), 1013 (×2), 1026 (×2), 1042 (×2), 1051 (×2), 1061 (×2).", "Along (0, 0, ζ), ζ = 0: as above; ζ = 1/4*: 11, 11, 22, 29, 31, 36, 40, 41, 42, 42, 46, 48, 49, 52, 53, 54, 54, 54, 56 (×2), 59, 61, 69, 70, 70, 72, 82, 82, 82, 85, 86, 87, 87, 88, 89, 90, 92, 93, 94, 101, 101, 102, 103, 104, 105, 110, 114, 133, 414, 416, 417, 418, 418, 418, 420, 420, 573, 574, 575, 576, 576, 576, 576, 577, 579, 581, 583, 585, 899, 901, 902, 902, 1010, 1016, 1016, 1017 (×2), 1018, 1031, 1038, 1045, 1056, 1062, 1066; ζ = 1/2: 21 (×2), 22 (×2), 38 (×2), 42 (×2), 42 (×2), 44 (×2), 51 (×2), 52 (×2), 54 (×2), 56 (×2), 59 (×2), 69 (×2), 71 (×2), 82 (×2), 84 (×2), 86 (×2), 87 (×2), 91 (×2), 94 (×2), 97 (×2), 102 (×2), 103 (×2), 105 (×2), 133 (×2), 415 (×2), 417 (×2), 418 (×2), 420 (×2), 574 (×2), 576 (×2), 576 (×2), 577 (×2), 580 (×2), 584 (×2), 900 (×2), 901 (×2), 1013 (×2), 1016 (×2), 1017 (×2), 1041 (×2), 1055 (×2), 1061 (×2)."]}, "run_times": {"this_calculation": ["The learned potential PET-OMat, relaxation, and finite-displacement phonons in a supercell (224 atoms, 168 displacements): 59 s on 4 vCPUs (AMD EPYC).", "phonopy, phonon spectrum and thermal properties from given force constants (28 atoms): 2 s on 4 vCPUs (AMD EPYC).", "phonopy, phonon dispersion from given force constants (28 atoms): 3 s on 4 vCPUs (AMD EPYC).", "Together these used 4.3 vCPU-minutes."]}}